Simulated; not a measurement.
{"reaction": "Te(OMe)2 + H2O → Te(OH)(OMe) + MeOH", "what": "Exchange of OMe in dimethoxotellurium with H2O, in the gas", "ligands": {"OMe": "methoxo", "OH": "hydroxo"}, "about": "Each species is calculated as one uncharged molecule in vacuum, in its lowest form found, whatever its form in a real solid, liquid or vapour. Molecules are chosen to fill series, and some have never been made.", "series": ["Exchange of OMe in M(OMe)2 with H2O, in the gas", "Exchange of X in TeX2 with H2O, in the gas"], "method": {"program": "The DFT code, in Gaussian basis sets, with all electrons and scalar relativity (X2C).", "structures": "Shapes, conformers and spins were searched with the learned potential OrbMol-v2. The lowest few of each spin were then relaxed in PBE0-D3(BJ), which also gave the harmonic vibrations. That used x2c-TZVPPall on C and H, and the energies' basis on other atoms.", "energies": "Single points on those structures, each with a search for lower electronic states, in x2c-TZVPPall (quadruple zeta from K on) with added diffuse functions, and with no counterpoise correction. Open shells are unrestricted, and so is a singlet where that lowers it. Each species has the spin that is lowest in ωB97M-V, which is the main method. ωB97M(2) is a double hybrid.", "CCSD(T)": "On restricted Hartree–Fock orbitals, in x2c-TZVPPall, plus MP2's change on going to x2c-QZVPPall with added diffuse functions. Hf to Hg instead have cc-pwCVTZ-PP and cc-pwCVQZ-PP, with core potentials. The valence is correlated, with any shells just under it, and the rest is frozen. It isn't extrapolated to a complete basis.", "thermal_terms": "An ideal gas at 1 bar, of rigid rotors with PBE0-D3(BJ)'s unscaled harmonic vibrations. The entropy of modes under about 100 cm⁻¹ is damped by Grimme's formula. Only one conformer counts, so entropies and free energies of floppy molecules are rough. All the methods share these terms, and the spin–orbit shift.", "charges_and_bond_orders": "Intrinsic charges and spin populations come from the DFT code's own form of intrinsic atomic orbitals, and bond orders are Wiberg–Mayer indices in similar orbitals.", "spin_orbit_coupling": "Its shift is that of self-consistent two-component PBE0, in a triple-zeta basis with spin–orbit core potentials on heavy atoms. A light degenerate radical has its first-order lowering instead, and a free F, Cl or Br atom has its hydride's shift plus that lowering (an atom's from the DFT code's built-in PBE atom)."}, "check_against_measurements": "This reaction counts as unchecked, as the check had too few cases like it. On 30 measured exchange enthalpies (nearly all the mean, per ligand, of replacing all of a centre's halides, methyls or hydrides with HF or water), ωB97M-V is off by a mean of 5 kJ/mol (11%), and passes the marks that were set beforehand.", "check_of_the_search": "Of 139 random reactions that were searched again, with 2.5 times the effort and other random starts, 0 of 263 species and 2 of 32 saddles came out over 4 kJ/mol lower. The largest fall in a barrier was 41 kJ/mol (13%). The reaction enthalpies moved by a mean of 0.1 kJ/mol (0.04%). That leaves out 1 whose repeat hadn't ended.", "products_less_reactants": {"enthalpy_at_298_K_kJ_per_mol": {"ωB97M-V": 8.1, "PBE0-D3(BJ)": 7.7, "r²SCAN-D4": 8.3, "ωB97M(2)": 10.3, "CCSD(T)": 11.8}, "agreement": "The 5 values agree on its sign. They span 4 kJ/mol, or 51% of ωB97M-V's.", "its_parts_kJ_per_mol": {"ωB97M-V electronic energy": 5.8, "spin–orbit shift": 0.0, "PBE0-D3(BJ) zero-point energy": 5.3, "heating to 298 K": -3.1}, "PBE0-D3(BJ)_entropy_at_298_K_J_per_mol_K": 20, "ωB97M-V_Gibbs_energy_at_1_bar_kJ_per_mol": {"298 K": 2, "500 K": -3, "700 K": -7}, "D3(BJ)_dispersion's_part_of_PBE0's_value_kJ_per_mol": 3.5}, "barrier": {"path": "One step, in the reactant's spin, in which one molecule of the co-reactant binds to the centre, and passes a hydrogen to the leaving ligand's donor atom. No other mechanism was searched, and one may be faster. Any complex of the two reactants isn't calculated here. Where a Lewis acid meets a base such as NH3 or H2O, the barrier from their complex can be higher by 100 kJ/mol or more.", "search": "It's the lowest found in 32 tries with the learned potential OrbMol-v2, refined in PBE0-D3(BJ). Only the potential's own saddle, which lies close by, was followed downhill to both sides. ", "check_against_measurements": "This kind of step is unchecked, as the check had no such case. A check on 9 measured activation energies (of β-hydride elimination from alkyls of B, Al and Ga, and of the decay of SiH4, Si2H6 and GeH4) missed its marks, as only 5 gave a saddle in PBE0. With ωB97M-V added for such saddles, 9 of the same cases give one, and ωB97M-V is off by a mean of 10 kJ/mol (6.3%), and most on Si2H6, whose saddle lies under its products. Its changes between like molecules are 83% off, and too few are clear for a verdict.", "from_the_separate_reactants_to_the_saddle_without_tunnelling": {"enthalpy_at_298_K_kJ_per_mol": {"ωB97M-V": 49.7, "PBE0-D3(BJ)": 42.1, "r²SCAN-D4": 33.7, "ωB97M(2)": 53.0, "CCSD(T)": 54.9}, "agreement": "The 5 values agree on its sign. They span 21 kJ/mol, or 43% of ωB97M-V's.", "its_parts_kJ_per_mol": {"ωB97M-V electronic energy": 52.2, "spin–orbit shift": -1.0, "PBE0-D3(BJ) zero-point energy": 4.9, "heating to 298 K": -6.4}, "PBE0-D3(BJ)_entropy_at_298_K_J_per_mol_K": -158, "ωB97M-V_Gibbs_energy_at_1_bar_kJ_per_mol": {"298 K": 97, "500 K": 129, "700 K": 160}, "D3(BJ)_dispersion's_part_of_PBE0's_value_kJ_per_mol": -7.4}, "saddle_in_PBE0-D3(BJ)": {"imaginary_wavenumber_cm⁻¹": 304, "breaking": [{"bond": "O–H", "length_Å": 1.41, "order": 0.28}, {"bond": "Te–O", "length_Å": 2.178, "order": 0.45}], "forming": [{"bond": "O–H", "length_Å": 1.064, "order": 0.56}, {"bond": "Te–O", "length_Å": 2.215, "order": 0.46}], "moving_hydrogen's_intrinsic_charge_e": 0.38, "centre's_intrinsic_charge_e": 0.85, "atoms_Å": "Te 0.000 0.000 0.000; C -2.692 -0.804 -0.856; O -1.329 -1.141 -0.939; H -2.942 0.027 -1.526; H -2.986 -0.519 0.161; H -3.276 -1.677 -1.158; C -0.075 0.848 -2.979; O -0.394 1.332 -1.678; H -0.651 -0.059 -3.150; H 0.990 0.622 -3.058; H -0.356 1.611 -3.706; O 1.164 1.884 -0.044; H 0.363 1.910 -1.204; H 0.825 2.490 0.618"}}, "rates": {"method": "Transition-state theory for this one path, with no tunnelling or recrossing, for a free precursor molecule in 100 Pa of the co-reactant. It's capped where the step or its reverse would outrun the collisions of hard spheres 5 Å across. Where the two bind by over about 90 kJ/mol, most of the precursor can be held as their complex, and reacts more slowly than this. It's the forward rate alone, in the high-pressure limit, so a small molecule at a reactor's pressure can be far slower, and a surface far faster. The rates aren't checked against measurements, and an error of 10 kJ/mol changes one 8-fold at 300 °C. The methods share their entropies, whose error can be tenfold too, and isn't in the spread.", "200 °C": {"log10_of_the_rate_per_s": {"ωB97M-V": -3.8, "PBE0-D3(BJ)": -2.9, "r²SCAN-D4": -2.0, "ωB97M(2)": -4.1, "CCSD(T)": -4.3}, "spread_across_methods_in_powers_of_ten": 2.3, "in_ωB97M-V": {"set_by": "the saddle", "ΔH_kJ_per_mol": 49, "log10_of_the_prefactor_of_exp(−ΔH/RT)_per_s": 1.7}}, "300 °C": {"log10_of_the_rate_per_s": {"ωB97M-V": -2.7, "PBE0-D3(BJ)": -2.0, "r²SCAN-D4": -1.3, "ωB97M(2)": -3.0, "CCSD(T)": -3.2}, "spread_across_methods_in_powers_of_ten": 1.9, "in_ωB97M-V": {"set_by": "the saddle", "ΔH_kJ_per_mol": 49, "log10_of_the_prefactor_of_exp(−ΔH/RT)_per_s": 1.8}}, "400 °C": {"log10_of_the_rate_per_s": {"ωB97M-V": -2.0, "PBE0-D3(BJ)": -1.4, "r²SCAN-D4": -0.7, "ωB97M(2)": -2.2, "CCSD(T)": -2.4}, "spread_across_methods_in_powers_of_ten": 1.6, "in_ωB97M-V": {"set_by": "the saddle", "ΔH_kJ_per_mol": 50, "log10_of_the_prefactor_of_exp(−ΔH/RT)_per_s": 1.9}}}, "species": [{"species": "Te(OMe)2", "name": "dimethoxotellurium", "formula": "C2H6O2Te", "spin": "singlet", "starts_relaxed": {"by the learned potential": 32, "by DFT, until clearly higher": 1}, "in_PBE0-D3(BJ)": {"bonds_to_the_centre": [{"ligand": "OMe", "count": 2, "distances_Å": {"Te–O": 1.944}, "bond_order": 0.82, "relaxed_force_constant_N_per_m": 327, "ligand's_intrinsic_charge_e": -0.42}], "angles_degrees": {"O–Te–O": [97]}, "centre's_charge_e": {"intrinsic": 0.84, "Bader": 1.12}, "dipole_moment_D": 0.07, "highest_filled_level_eV": -6.07, "orbital_gap_eV": 4.54, "zero_point_energy_kJ_per_mol": 218.9, "entropy_at_298_K_J_per_mol_K": 367, "strongest_harmonic_infrared_bands_[cm⁻¹,km/mol]": [[571, 82], [1065, 208], [1080, 86], [3022, 120], [3095, 50]], "atoms_Å": "Te 0.000 0.000 0.000; C -2.836 -0.543 0.036; O -1.583 -1.063 -0.377; H -3.078 0.382 -0.494; H -2.859 -0.350 1.113; H -3.587 -1.297 -0.207; C 0.017 0.970 -2.720; O -0.262 1.343 -1.381; H -0.657 0.180 -3.063; H 1.050 0.630 -2.838; H -0.139 1.858 -3.334"}}, {"species": "H2O", "name": "water", "formula": "H2O", "smiles": "O", "spin": "singlet"}, {"species": "Te(OH)(OMe)", "name": "hydroxo(methoxo)tellurium", "formula": "CH4O2Te", "spin": "singlet", "starts_relaxed": {"by the learned potential": 32, "by DFT, until clearly higher": 4}, "in_PBE0-D3(BJ)": {"bonds_to_the_centre": [{"ligand": "OH", "count": 1, "distances_Å": {"Te–O": 1.952}, "bond_order": 0.83, "relaxed_force_constant_N_per_m": 331, "ligand's_intrinsic_charge_e": -0.42}, {"ligand": "OMe", "count": 1, "distances_Å": {"Te–O": 1.94}, "bond_order": 0.82, "relaxed_force_constant_N_per_m": 333, "ligand's_intrinsic_charge_e": -0.42}], "angles_degrees": {"O–Te–O": [98]}, "centre's_charge_e": {"intrinsic": 0.84, "Bader": 1.12}, "dipole_moment_D": 0.34, "highest_filled_level_eV": -6.15, "orbital_gap_eV": 4.58, "zero_point_energy_kJ_per_mol": 145.8, "entropy_at_298_K_J_per_mol_K": 337, "strongest_harmonic_infrared_bands_[cm⁻¹,km/mol]": [[437, 89], [582, 69], [628, 63], [1072, 146], [3871, 103]], "atoms_Å": "Te 0.000 0.000 0.000; O 1.914 -0.351 -0.161; H 2.061 -0.943 -0.903; C -0.158 -1.594 2.404; O -0.479 -1.578 1.022; H -0.571 -0.726 2.927; H 0.924 -1.620 2.559; H -0.596 -2.503 2.819"}}, {"species": "MeOH", "name": "methanol", "formula": "CH4O", "smiles": "CO", "spin": "singlet"}], "run_times": ["search over shapes, conformers and spins, with the learned potential OrbMol-v2, 4 runs (3 to 11 atoms): 13 to 53 s each on 4 vCPUs (AMD EPYC).", "PBE0-D3(BJ) relaxations and vibrations, in the DFT code, 4 runs (3 to 11 atoms): 7 to 222 s each on 4 vCPUs (AMD EPYC).", "single points in four functionals, with PBE0's charges and bond orders, in the DFT code, 4 runs (3 to 11 atoms): 13 to 120 s each on 4 vCPUs (AMD EPYC).", "PBE0 single points without and with spin–orbit coupling, in the DFT code, 5 runs (3 to 14 atoms): 3 to 19 s each on 4 vCPUs (AMD EPYC).", "CCSD(T) in a triple-zeta basis, and MP2 in a quadruple-zeta one, in the DFT code, 2 runs (11 to 14 atoms): 50 to 112 s each on 16 vCPUs (AMD EPYC, Intel Xeon).", "CCSD(T) in a triple-zeta basis, and MP2 in a quadruple-zeta one, in the DFT code, 2 runs (3 to 6 atoms): 3 to 5 s each on 4 vCPUs (AMD EPYC).", "CCSD(T) in a triple-zeta basis, and MP2 in a quadruple-zeta one, in the DFT code (8 atoms): 35 s on 8 vCPUs (AMD EPYC).", "search for the saddle point, with the learned potential OrbMol-v2 (14 atoms): 369 s on 4 vCPUs (AMD EPYC).", "PBE0-D3(BJ) saddle search and vibrations, in the DFT code (14 atoms): 100 s on 8 vCPUs (AMD EPYC).", "single points in four functionals, with PBE0's charges and bond orders, in the DFT code (14 atoms): 112 s on 8 vCPUs (AMD EPYC)."]}